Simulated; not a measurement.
{"formula": "RuPd7", "space_group": "Fm-3m", "property": "magnetic moments under pressure", "method": {"name": "r²SCAN, from cells of slightly less and more volume with the shape and atoms relaxed, at 0 K", "program": "dft", "known_error": "In our tests of r²SCAN on three strongly magnetic metals, the net moment's fall with pressure was within 12% of the measured one in two of them, but three times too small in YFe₂, and in 29 crystals whose d ln m/d ln V was 1 or more, another meta-GGA found no magnetic order in half, and typically differed by a factor of two in the rest."}, "notes": ["The remaining notes are on the crystal's structure and ground state.", "r²SCAN can give a metal moments that are too large, or that the real one lacks, and can choose the wrong order."], "caution": "The crystal's structure or ground state is in some doubt; see the notes after the results.", "values": {"log_moment_slope_with_log_volume": 2.14, "hydrostatic_bulk_modulus_GPa": 184}, "structure": {"cell": {"a": 7.812}, "sites": [["Ru", "4a", 0, 0, 0], ["Pd", "4b", 0.5, 0.5, 0.5], ["Pd", "24d", 0, 0.25, 0.25]], "relaxed_in": "r²SCAN", "starting_structure": "a guess, made by putting other elements into a known structure and scaling its cell"}, "ground_state": {"method": "r²SCAN", "program": "dft", "energy_above_hull_meV_per_atom": 89, "magnetic_order": "antiferromagnetic", "kind_of_order_is_decided_in_this_method": false}, "notes_on_the_results": {"notes": ["With 2% less and more volume (steps of 0.02 in ln V), and the shape and atoms relaxed, in the same magnetic order, the pressure changes by +3.89 and −3.47 GPa, which is a bulk modulus of 184 GPa.", "The integral of the spin density's size, which is 0.36 μB per atom, changes by −4.30% when squeezed and by +4.28% when stretched, so d ln m/d ln V is 2.14.", "The remaining notes are on the crystal's structure and ground state.", "The magnetic order is undecided, since the lowest states are too close to rank with confidence.", "In its magnetic order, a distortion strains the crystal by up to 0.5%, which is averaged out in the structure that is given.", "The ground state leaves out spin–orbit coupling, which is strong on Ru, and can change or remove the moments, and with them the order and any gap."]}, "run_times": {"this_property": ["r²SCAN relaxation in a fixed cell, 7 runs (16 atoms, 392 k-points, spin-polarised, 1 step): 25 to 28 s each on 16 vCPUs (AMD EPYC), summing to 3.0 min."]}}